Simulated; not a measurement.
{"material": "amorphous SiO₂/largely crystalline HfO₂ with an oxide layer of 50% Ga and 50% Tc", "family": "dipole layers between amorphous silica and largely crystalline hafnia", "design": {"dopant": "Ga", "codopant": "Tc", "share": 50}, "added_cations_1e14_per_cm2": {"Ga": 3.63, "Tc": 3.63}, "method": "Learned potentials made this structure. NEP89 quenched the two films, and PET-MAD relaxed them, and then, with every mass set to 25 u, melted the middle of the stack at 5000 K, held it at 3200 K for 4.5 ps, cooled it to 1400 K in 9 ps and then to 100 K, and relaxed it. r²SCAN at 500 eV (PAW, Γ point, dipole correction) then relaxed it for up to 12 steps, towards 0.12 eV/Å. Atoms tagged 0 stayed where the potentials put them, and those tagged 2 moved as one body. The undoped stacks' and crystalline oxides' values were calculated beforehand in the DFT code, with the same PAW files. A threshold shift is the vacuum step of a blank, which is the same stack with a layer of HfO₂, less this stack's. In trials with Tc alone, no chain of bonds joined the silica to the hafnia in 8 of 11 cells. The shift of such a cell is that of two separate faces with the oxide between them, and not of a bonded gate stack.", "check_against_measurements": "This method missed its check: for six elements, differences between mean shifts were 0.32 V off, where 0.25 was allowed and predicting no change gives 0.44. That supports a large change's direction, and not its size. The other quantities are unchecked. No measured shift was compared for Ga. No measured shift was compared for Tc.", "limits": "There is no silicon channel, gate metal or fixed charge, and the layer was put at the interface by hand. The potentials have no explicit long-range electrostatics. PET-MAD's energies favour large dipoles more than r²SCAN's do, so it probably exaggerates differences between layers. The slab's free faces can set its gap. The melt's height is fixed by an assumed volume for each oxide, which the added thickness mostly repeats.", "note": "This is one small glass. Its step scatters from glass to glass by 0.6 to 1.2 V, depending on the layer, so only the mean of many is a prediction. A state's shares are as the DFT code divides it among the atoms, and another division would give other shares.", "zero_of_the_shifts": "The blank only adds HfO₂ to HfO₂, which should shift nothing, yet its vacuum step lies 0.26 ± 0.05 V from that of the stack with no layer, for an unknown cause. So the zero of these shifts is unsure by about that much, and those from the blank were mostly more negative than the measured ones. This layer's mean shift is negative from the blank and positive from the stack with no layer, so the calculation doesn't show which way it moves a threshold.", "threshold_shift_of_all_cells_V": {"mean": -0.066, "standard_error": 0.079, "cells": 108, "mean_from_the_stack_with_no_layer": 0.228}, "r2SCAN": {"vacuum_step_hafnia_less_silica_eV": -1.151, "slab_gap_eV": 0.916, "highest_filled_state_shares": {"O": 0.95, "Si": 0.0, "Hf": 0.04, "Ga": 0.01, "Tc": 0.0}, "lowest_empty_state_shares": {"O": 0.5, "Si": 0.0, "Hf": 0.02, "Ga": 0.01, "Tc": 0.47}, "threshold_shift_V": -0.489, "largest_force_left_eV_per_angstrom": 0.442, "dopants": {"Ga": {"effective_coordination_number": 3.91, "oxygen_bond_angstrom": 1.849, "share_of_its_oxygens_on_Si": 0.07, "share_of_its_oxygens_on_Hf": 0.64}, "Tc": {"effective_coordination_number": 3.93, "oxygen_bond_angstrom": 1.715, "share_of_its_oxygens_on_Si": 0.06, "share_of_its_oxygens_on_Hf": 0.38}}, "Si_O_Si_bridges": 46, "oxygens_on_one_Si": 4, "O_O_bonds": 0}, "HSE06_on_that_structure": {"vacuum_step_hafnia_less_silica_eV": -1.191, "slab_gap_eV": 1.78}, "structure_from_the_learned_potentials": {"cell_angstrom": [10.5, 10.5, 30.0], "elements": "O O Si O Si O Si O O O O Si O Si O O Si O O O O O O Si O O O O Si O O O Si Si Si O O Si O O Si O Si O O Si Si O O Si O Si Si O Si Si O O O O O O O O O O O Si O O Si Si O O Hf Hf O O O Hf Hf O O O O Hf Hf O Hf O Hf Hf O O O O O O O Hf Hf O O O O O O O O O Hf Hf O O O Hf Hf O O Hf O Hf O O O O Hf O Hf Hf O Hf Hf O O O O O Hf O Hf O O O O Ga Tc O Ga O O O O O Tc O Tc O O O O O O O O Ga O O O O Tc Ga", "tags": "0000110011101101010100000011000010000101101100111010111101000110010010101112212211121221222121112122111121111221121212222122211122211222121212211111111111111111111111111111", "positions_angstrom": [[2.664, 7.051, 7.217], [5.564, 3.476, 7.689], [6.219, 0.589, 6.718], [2.446, 10.055, 8.628], [4.22, 4.316, 11.452], [8.713, 1.856, 13.394], [6.163, 3.412, 6.188], [1.375, 8.033, 5.184], [7.167, 10.384, 12.31], [6.769, 6.766, 9.873], [9.885, 8.161, 11.336], [8.824, 4.387, 7.006], [3.533, 6.99, 16.707], [4.827, 1.895, 13.369], [7.292, 1.156, 7.831], [0.325, 5.599, 11.057], [5.41, 6.345, 5.695], [4.139, 7.135, 9.544], [6.736, 7.254, 5.385], [0.368, 10.079, 9.796], [0.376, 8.959, 7.436], [8.032, 5.595, 7.686], [9.531, 3.603, 8.246], [0.558, 3.048, 8.268], [3.46, 4.846, 8.267], [6.916, 9.828, 5.984], [4.325, 3.274, 12.668], [8.343, 9.854, 9.73], [0.179, 8.973, 5.837], [4.008, 6.889, 5.0], [3.392, 2.081, 8.289], [5.607, 4.732, 5.371], [1.136, 4.206, 11.1], [7.649, 8.38, 6.176], [3.836, 6.4, 8.144], [9.908, 4.815, 5.866], [5.872, 1.86, 5.722], [9.642, 9.646, 10.707], [5.21, 6.528, 7.293], [1.31, 7.682, 9.592], [8.313, 1.042, 12.062], [7.77, 8.082, 7.786], [5.355, 7.067, 10.638], [9.39, 6.761, 9.307], [9.162, 8.438, 5.538], [3.307, 0.58, 7.666], [7.91, 6.802, 8.725], [7.934, 1.738, 10.595], [0.484, 3.351, 12.349], [0.934, 4.253, 5.76], [2.641, 4.657, 11.36], [4.21, 3.451, 8.552], [7.387, 0.665, 9.437], [5.92, 0.182, 9.979], [1.177, 9.122, 8.812], [5.756, 10.121, 11.512], [0.987, 2.714, 5.138], [4.666, 3.524, 10.108], [1.383, 4.032, 7.289], [1.86, 5.415, 5.127], [4.829, 0.07, 7.414], [1.053, 3.229, 9.8], [0.481, 6.368, 16.714], [2.594, 0.757, 6.211], [7.766, 3.491, 6.206], [6.281, 2.242, 13.926], [0.278, 0.039, 5.331], [2.464, 6.873, 5.597], [5.41, 8.51, 11.421], [0.528, 1.597, 7.52], [0.033, 7.019, 10.373], [1.073, 1.298, 5.99], [9.951, 3.04, 15.285], [1.019, 5.429, 19.767], [2.698, 5.132, 21.042], [2.416, 8.742, 24.579], [0.945, 8.744, 23.185], [6.396, 0.043, 15.432], [8.916, 8.753, 22.978], [2.418, 1.74, 24.578], [0.724, 8.671, 20.278], [9.569, 2.081, 18.978], [2.299, 7.409, 21.042], [1.27, 10.493, 24.999], [3.886, 1.369, 14.593], [2.417, 5.238, 24.576], [10.333, 3.491, 23.463], [3.736, 5.525, 19.419], [7.67, 5.243, 24.563], [3.715, 6.99, 24.949], [5.08, 6.992, 23.473], [3.178, 1.424, 20.893], [3.714, 10.491, 24.954], [4.947, 3.759, 21.355], [6.126, 4.889, 18.344], [2.326, 3.194, 20.911], [8.916, 1.742, 22.981], [2.219, 10.135, 20.53], [0.948, 5.24, 23.18], [5.078, 10.492, 23.476], [4.0, 8.516, 20.853], [0.78, 0.955, 14.058], [4.73, 0.035, 21.374], [3.901, 1.148, 19.066], [3.662, 8.746, 22.993], [3.367, 9.876, 16.468], [10.105, 7.18, 21.36], [0.366, 10.169, 18.304], [7.701, 4.039, 20.505], [6.192, 8.743, 23.18], [5.081, 3.491, 23.472], [9.339, 5.243, 20.712], [10.069, 3.476, 21.41], [6.194, 1.74, 23.186], [1.761, 1.566, 17.186], [10.335, 6.992, 23.462], [8.047, 8.574, 20.992], [8.967, 6.995, 24.931], [6.524, 10.49, 24.998], [7.669, 8.743, 24.564], [8.92, 5.244, 22.978], [5.873, 10.45, 19.418], [1.27, 3.492, 25.0], [8.965, 10.495, 24.941], [3.666, 1.739, 22.992], [8.516, 5.51, 15.809], [6.056, 5.195, 20.568], [7.631, 6.551, 20.91], [7.672, 1.741, 24.569], [10.332, 10.495, 23.466], [3.714, 3.487, 24.948], [7.68, 1.419, 15.137], [9.068, 1.644, 20.803], [6.194, 5.243, 23.178], [6.525, 3.495, 24.994], [1.272, 6.989, 24.994], [9.236, 8.608, 19.417], [8.965, 3.494, 24.934], [2.207, 6.072, 18.208], [3.666, 5.238, 22.992], [2.573, 10.124, 18.158], [0.948, 1.743, 23.184], [6.526, 6.994, 24.992], [10.165, 10.472, 21.308], [7.538, 0.32, 20.706], [8.943, 9.698, 17.825], [3.908, 6.99, 15.007], [1.739, 8.126, 18.587], [2.676, 2.916, 16.417], [6.191, 8.664, 20.344], [4.587, 2.977, 16.801], [4.732, 0.595, 12.312], [6.295, 2.177, 18.857], [2.277, 4.494, 17.092], [0.511, 2.593, 14.028], [2.509, 6.647, 14.137], [6.072, 3.318, 17.623], [8.79, 8.077, 16.757], [7.178, 10.081, 18.068], [7.355, 3.053, 16.485], [9.677, 0.198, 11.897], [9.171, 0.634, 16.456], [5.014, 5.756, 11.576], [4.906, 6.763, 21.425], [4.584, 8.528, 14.443], [10.474, 1.383, 17.591], [2.019, 3.246, 14.617], [4.225, 9.141, 18.969], [8.986, 5.739, 18.542], [5.015, 5.753, 14.734], [9.292, 6.423, 16.977], [4.61, 10.28, 15.267]]}, "structure_after_r2SCAN": {"cell_angstrom": [10.5, 10.5, 30.0], "elements": "O O Si O Si O Si O O O O Si O Si O O Si O O O O O O Si O O O O Si O O O Si Si Si O O Si O O Si O Si O O Si Si O O Si O Si Si O Si Si O O O O O O O O O O O Si O O Si Si O O Hf Hf O O O Hf Hf O O O O Hf Hf O Hf O Hf Hf O O O O O O O Hf Hf O O O O O O O O O Hf Hf O O O Hf Hf O O Hf O Hf O O O O Hf O Hf Hf O Hf Hf O O O O O Hf O Hf O O O O Ga Tc O Ga O O O O O Tc O Tc O O O O O O O O Ga O O O O Tc Ga", "tags": "0000110011101101010100000011000010000101101100111010111101000110010010101112212211121221222121112122111121111221121212222122211122211222121212211111111111111111111111111111", "positions_angstrom": [[2.664, 7.051, 7.217], [5.564, 3.476, 7.689], [6.219, 0.589, 6.718], [2.446, 10.055, 8.628], [4.112, 4.409, 11.358], [8.368, 1.864, 13.474], [6.163, 3.412, 6.188], [1.375, 8.033, 5.184], [6.994, 10.369, 12.317], [6.721, 6.79, 9.866], [9.867, 8.23, 11.374], [8.824, 4.387, 7.006], [2.996, 7.716, 16.985], [4.496, 1.956, 13.143], [7.292, 1.156, 7.831], [0.211, 5.633, 11.093], [5.41, 6.345, 5.695], [4.102, 7.147, 9.535], [6.736, 7.254, 5.385], [0.383, 10.13, 9.855], [0.376, 8.959, 7.436], [8.032, 5.595, 7.686], [9.531, 3.603, 8.246], [0.558, 3.048, 8.268], [3.46, 4.846, 8.267], [6.916, 9.828, 5.984], [3.891, 3.336, 12.525], [8.371, 9.9, 9.731], [0.179, 8.973, 5.837], [4.008, 6.889, 5.0], [3.392, 2.081, 8.289], [5.607, 4.732, 5.371], [1.12, 4.304, 11.045], [7.649, 8.38, 6.176], [3.836, 6.4, 8.144], [9.908, 4.815, 5.866], [5.872, 1.86, 5.722], [9.634, 9.725, 10.758], [5.21, 6.528, 7.293], [1.252, 7.713, 9.61], [8.132, 1.037, 12.129], [7.77, 8.082, 7.786], [5.308, 7.091, 10.632], [9.33, 6.797, 9.353], [9.162, 8.438, 5.538], [3.307, 0.58, 7.666], [7.875, 6.804, 8.728], [7.798, 1.731, 10.639], [0.65, 3.439, 12.393], [0.934, 4.253, 5.76], [2.594, 4.91, 11.091], [4.21, 3.451, 8.552], [7.364, 0.663, 9.437], [5.903, 0.094, 9.891], [1.147, 9.158, 8.833], [5.636, 10.137, 11.439], [0.987, 2.714, 5.138], [4.672, 3.553, 10.1], [1.383, 4.032, 7.289], [1.86, 5.415, 5.127], [4.829, 0.07, 7.414], [1.01, 3.244, 9.816], [-0.203, 7.292, 17.009], [2.594, 0.757, 6.211], [7.766, 3.491, 6.206], [5.889, 2.475, 13.753], [0.278, 0.039, 5.331], [2.464, 6.873, 5.597], [5.298, 8.523, 11.423], [0.528, 1.597, 7.52], [-0.027, 7.072, 10.407], [1.073, 1.298, 5.99], [9.633, 3.594, 14.974], [0.41, 6.253, 19.963], [2.038, 5.945, 21.259], [1.609, 9.587, 24.815], [0.138, 9.59, 23.421], [5.975, 0.532, 15.58], [8.109, 9.598, 23.214], [1.611, 2.585, 24.814], [-0.034, 9.547, 20.429], [8.798, 2.889, 19.206], [1.54, 8.275, 21.199], [0.463, 11.338, 25.235], [3.494, 1.401, 14.26], [1.61, 6.083, 24.812], [9.526, 4.336, 23.699], [3.126, 6.323, 19.598], [6.863, 6.088, 24.799], [2.908, 7.836, 25.184], [4.273, 7.837, 23.709], [2.427, 2.26, 21.11], [2.907, 11.336, 25.19], [4.134, 4.676, 21.55], [5.516, 5.566, 18.342], [1.578, 4.028, 21.146], [8.11, 2.587, 23.217], [1.485, 10.981, 20.722], [0.142, 6.086, 23.416], [4.271, 11.337, 23.711], [3.242, 9.37, 21.106], [0.492, 1.313, 14.376], [3.97, 0.899, 21.614], [3.223, 2.013, 19.299], [2.855, 9.591, 23.229], [2.877, 10.726, 16.698], [9.285, 8.042, 21.544], [-0.285, 10.917, 18.636], [6.858, 4.903, 20.653], [5.385, 9.588, 23.415], [4.274, 4.336, 23.708], [8.47, 6.077, 20.969], [9.24, 4.319, 21.63], [5.387, 2.585, 23.422], [1.045, 2.329, 17.52], [9.528, 7.838, 23.697], [7.298, 9.389, 21.216], [8.16, 7.84, 25.167], [5.717, 11.335, 25.233], [6.862, 9.589, 24.8], [8.113, 6.089, 23.214], [5.128, 11.309, 19.67], [0.463, 4.337, 25.235], [8.158, 11.34, 25.177], [2.859, 2.584, 23.228], [7.968, 6.167, 16.058], [5.201, 6.065, 20.643], [6.798, 7.385, 21.098], [6.865, 2.586, 24.804], [9.525, 11.34, 23.702], [2.907, 4.333, 25.184], [7.186, 1.912, 15.133], [8.31, 2.467, 21.042], [5.387, 6.088, 23.414], [5.718, 4.341, 25.23], [0.465, 7.835, 25.23], [8.436, 9.449, 19.583], [8.158, 4.339, 25.17], [1.531, 6.934, 18.46], [2.859, 6.083, 23.228], [1.926, 10.901, 18.337], [0.141, 2.588, 23.42], [5.719, 7.839, 25.228], [9.395, 11.296, 21.525], [6.778, 1.177, 20.917], [8.077, 10.435, 17.985], [3.639, 7.385, 15.412], [1.083, 8.946, 18.75], [1.982, 3.733, 16.942], [5.436, 9.519, 20.611], [3.891, 3.621, 16.955], [4.584, 0.708, 12.047], [5.694, 2.957, 18.887], [1.539, 5.376, 17.252], [0.47, 2.955, 14.145], [2.453, 6.774, 14.384], [5.453, 4.014, 17.599], [7.955, 8.796, 16.928], [6.347, 10.875, 18.261], [6.648, 3.641, 16.395], [9.547, 0.263, 11.965], [8.547, 1.327, 16.712], [4.988, 5.781, 11.577], [4.089, 7.576, 21.642], [4.245, 8.909, 14.783], [9.76, 2.075, 17.943], [1.835, 3.605, 14.988], [3.508, 9.973, 19.224], [8.313, 6.561, 18.795], [4.89, 6.237, 15.563], [8.603, 7.198, 17.208], [4.179, 10.731, 15.467]]}, "run_times": ["melt and quench of 2 cells with the learned potential PET-MAD, 64 runs (172 atoms): 3,094 to 6,171 s each on 4 vCPUs (AMD EPYC, Intel Xeon).", "r²SCAN relaxation, 128 runs (172 atoms): 133 to 1,219 s each on 16 vCPUs (AMD EPYC, Intel Xeon).", "HSE06 single point, 4 runs (172 atoms): 680 to 1,584 s each on 16 vCPUs (AMD EPYC, Intel Xeon)."]}